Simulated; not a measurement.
{"formula": "USeCl", "space_group": "P-1", "property": "effective masses", "method": {"name": "r²SCAN+rVV10 without spin–orbit coupling or phonons, as the bare bands' conductivity masses, averaged over each edge's carriers at 300 K", "program": "The DFT code and BoltzTraP2 26.3.1", "known_error": "We have no test on magnets or on bands as narrow as its holes', whose masses depend strongly on the functional, and whose real carriers often hop as small polarons."}, "notes": ["A carrier's mass is the harmonic mean over directions.", "The distance to the next band is the least at one k-point, among the states within 0.1 eV of the edge.", "A density-of-states mass is that of one band with both spins which would hold as many carriers.", "The moments are held in their order, which a real crystal may have lost at 300 K. Another order, even of nearly the same energy, can halve or double a heavy mass.", "The calculated cell is nearly 2 copies of a smaller one. That folds the bands, so the next band can be the same one, brought from another wavevector.", "In reality an actinide's 5f bands are much changed by spin–orbit coupling and by correlation, which are left out, so the figures for any edge that is made of them are only a rough guide.", "The remaining notes are on the crystal's structure and ground state.", "A partly filled 5f shell has several states in r²SCAN, and a calculation can end in one that is up to 0.1 eV per atom above the lowest, with another gap and another ranking of the magnetic orders. An order of the 5f electrons can distort a crystal far more here than it really does: in our tests it strained a cubic one by 3.5%.", "The ground state's moments on uranium are the spins alone, without the orbital moments that spin–orbit coupling brings. The real moments on uranium, and their order, may be quite different, or they may vanish.", "r²SCAN puts the filled 5f levels of uranium too high and the empty ones too low, so the real gap may be much wider than r²SCAN's.", "With spin–orbit coupling a gap in r²SCAN+rVV10 is usually too narrow, so it needn't be nearer the real one than the gap without.", "r²SCAN+rVV10 can choose the wrong magnetic order, or give one to a crystal that really has none."], "caution": "Some of these results are doubtful; see the notes after them.", "structure": {"cell": {"a": 5.678, "b": 7.278, "c": 8.784, "alpha": 89.82, "beta": 89.81, "gamma": 71.61}, "sites": [["U", "2i", 0.1703, 0.1987, 0.1245], ["U", "2i", 0.171, 0.1975, 0.6267], ["Se", "2i", 0.2815, 0.9162, 0.3751], ["Se", "2i", 0.2813, 0.9156, 0.876], ["Cl", "2i", 0.2378, 0.4359, 0.3737], ["Cl", "2i", 0.2433, 0.4361, 0.8747]], "relaxed_in": "r²SCAN+rVV10", "starting_structure": "a calculated one from the Alexandria database"}, "values": {"electron_mass_mₑ": 1.5, "electron_masses_by_direction_mₑ": {"at 22° from a": 0.91, "at 14° from [01−1]": 1.8, "at 4° from [1−1−1]": 2.5}, "electron_density_of_states_mass_mₑ": 1.4, "effective_density_of_conduction_states_at_300_K_per_cm3": 4e+19, "distance_to_the_next_conduction_band_of_its_spin_eV": 0.02, "distance_to_the_conduction_bottom_of_the_other_spin_eV": 0.49, "hole_mass_mₑ": 5.6, "hole_masses_by_direction_mₑ": {"at 14° from [101]": 3.0, "at 21° from a": 7.8, "at 6° from the normal to the ac plane": 13}, "hole_density_of_states_mass_mₑ": 4.7, "effective_density_of_valence_states_at_300_K_per_cm3": 2.6e+20, "distance_to_the_next_valence_band_of_its_spin_eV": 0.01, "distance_to_the_valence_top_of_the_other_spin_eV": 2.04}, "ground_state": {"method": "r²SCAN+rVV10", "program": "dft", "energy_above_hull_meV_per_atom": 69, "magnetic_order": "ferromagnetic", "kind_of_order_is_decided_in_this_method": false}, "notes_on_the_results": {"notes": ["The gap of these bands, 0.61 eV, is well under HSE06's, 1.65, so their edges may be other states than the real ones, or have other shapes.", "The remaining notes are on the crystal's structure and ground state.", "The crystal's structure is within 0.1 Å of space group P2_1/m.", "The crystal's relaxation began in space group Pmmn with 6 atoms in the primitive cell, and didn't keep that symmetry.", "The magnetic order is undecided, since an order that lay near or below parallel spins in rougher runs has no final run on this structure."]}, "run_times": {"this_property": ["r²SCAN+rVV10 single point with band energies, 6 runs (12 atoms, 140 k-points, spin-polarised): from 2.4 min (bands at 91 k-points) to 3.9 min (bands at 320 k-points) on 16 vCPUs (Intel Xeon), summing to 19 min.", "BoltzTraP2, band interpolation and Boltzmann transport (12 atoms, 17 bands, 577 irreducible k-points): 12 s on 4 vCPUs (AMD EPYC).", "Together these used 5.0 vCPU-hours."]}}